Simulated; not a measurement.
{"series": "Core levels after adsorption of InEt3 on the metals, nitrides and oxides that meet in selective deposition", "what_changes": "the surface", "about": "These values are gathered from the members' own records, and the series may have further members that aren't given here. A pair of members is compared in the methods that have both. The methods disagree on it if two put it in opposite orders, each by more than any stated margin, and it's otherwise too close to tell if one is within that margin. Signs are counted likewise. A percentage is null where the mean size is within the margin. Agreement between methods doesn't show that they're right.", "quantities": [{"quantity": "In 3d5/2 binding energy from the clean face's vacuum level, in eV", "methods_and_checks": ["Plane-wave PAW DFT in VASP 6.6.1, as the difference of total energies with and without a core hole, corrected on a surface for the hole's periodic images. Each functional takes the same structure, which r²SCAN+rVV10 in our DFT code relaxed, mostly from a learned potential's proposal. Each element's binding energies are tied to one measured line, so the functionals' agreement on their size shows little, and it's their changes between members that test them. The runs have a frozen core, and on our test molecules r²SCAN's 2p shifts of Al, Si, P and S were on average 6 to 7% larger than all-electron PySCF's, by up to 0.6 eV, and some metals' were off by as large a share or more. A small shift whose initial- and final-state parts nearly cancel can be off by a larger one. A member with unlike atoms of an element gives the sort that its note names. Unless the quantity names an element, that atom can be of another element from one member to the next, as the one that binds comes first. Outside metals each face has its own zero, its vacuum level, so a change of binding energy between faces includes that of their potentials, and spectra wouldn't show it as it stands. Members can differ in their site and coverage, and their own records have the known errors."], "members": [{"member": "hydroxylated α-Al₂O₃(0001), with 15.3 bridging OH per nm²", "note": "3d5/2 of In in InEt3, bonded to 3 C, and to O of the surface; its sort is unchecked against measurements", "r²SCAN": 448.19, "HSE06": 448.19, "PBEsol": 448.16}, {"member": "α-cristobalite SiO₂(101) with 4.9 single silanols per nm²", "note": "3d5/2 of In in InEt3, bonded to 3 C, and to O of the surface; its sort is unchecked against measurements", "r²SCAN": 449.09, "HSE06": 449.1, "PBEsol": 449.06}], "agreement": {"margin": 0.1, "all methods": {"on_each_member's_sign": {"agree": 2, "disagree": 0}, "on_each_pair's_order": {"agree": 1, "disagree": 0}}, "HSE06 against r²SCAN": {"on_each_member's_sign": {"agree": 2, "disagree": 0}, "on_each_pair's_order": {"agree": 1, "disagree": 0}, "mean_difference": 0.005, "mean_absolute_difference_as_percent_of_the_mean_size": 0.0, "mean_absolute_difference_in_changes_between_members_as_percent_of_their_mean_size": 1.1}, "PBEsol against r²SCAN": {"on_each_member's_sign": {"agree": 2, "disagree": 0}, "on_each_pair's_order": {"agree": 1, "disagree": 0}, "mean_difference": -0.03, "mean_absolute_difference_as_percent_of_the_mean_size": 0.0, "mean_absolute_difference_in_changes_between_members_as_percent_of_their_mean_size": 0.0}}}, {"quantity": "shift from free InEt3's In bonded to 3 C, in eV", "methods_and_checks": ["Plane-wave PAW DFT in VASP 6.6.1, as the difference of total energies with and without a core hole, corrected on a surface for the hole's periodic images. Each functional takes the same structure, which r²SCAN+rVV10 in our DFT code relaxed, mostly from a learned potential's proposal. Each element's binding energies are tied to one measured line, so the functionals' agreement on their size shows little, and it's their changes between members that test them. The runs have a frozen core, and on our test molecules r²SCAN's 2p shifts of Al, Si, P and S were on average 6 to 7% larger than all-electron PySCF's, by up to 0.6 eV, and some metals' were off by as large a share or more. A small shift whose initial- and final-state parts nearly cancel can be off by a larger one. A member with unlike atoms of an element gives the sort that its note names. Unless the quantity names an element, that atom can be of another element from one member to the next, as the one that binds comes first. Outside metals each face has its own zero, its vacuum level, so a change of binding energy between faces includes that of their potentials, and spectra wouldn't show it as it stands. Members can differ in their site and coverage, and their own records have the known errors."], "members": [{"member": "hydroxylated α-Al₂O₃(0001), with 15.3 bridging OH per nm²", "note": "3d5/2 of In in InEt3, bonded to 3 C, and to O of the surface; counted from free InEt3's In bonded to 3 C; its sort is unchecked against measurements", "r²SCAN": -1.94, "HSE06": -1.94, "PBEsol": -1.96}, {"member": "α-cristobalite SiO₂(101) with 4.9 single silanols per nm²", "note": "3d5/2 of In in InEt3, bonded to 3 C, and to O of the surface; counted from free InEt3's In bonded to 3 C; its sort is unchecked against measurements", "r²SCAN": -1.04, "HSE06": -1.04, "PBEsol": -1.07}], "agreement": {"margin": 0.1, "all methods": {"on_each_member's_sign": {"agree": 2, "disagree": 0}, "on_each_pair's_order": {"agree": 1, "disagree": 0}}, "HSE06 against r²SCAN": {"on_each_member's_sign": {"agree": 2, "disagree": 0}, "on_each_pair's_order": {"agree": 1, "disagree": 0}, "mean_difference": 0.0, "mean_absolute_difference_as_percent_of_the_mean_size": 0.0, "mean_absolute_difference_in_changes_between_members_as_percent_of_their_mean_size": 0.0}, "PBEsol against r²SCAN": {"on_each_member's_sign": {"agree": 2, "disagree": 0}, "on_each_pair's_order": {"agree": 1, "disagree": 0}, "mean_difference": -0.025, "mean_absolute_difference_as_percent_of_the_mean_size": 1.7, "mean_absolute_difference_in_changes_between_members_as_percent_of_their_mean_size": 1.1}}}, {"quantity": "C 1s binding energy from the clean face's vacuum level, in eV", "methods_and_checks": ["Plane-wave PAW DFT in VASP 6.6.1, as the difference of total energies with and without a core hole, corrected on a surface for the hole's periodic images. Each functional takes the same structure, which r²SCAN+rVV10 in our DFT code relaxed, mostly from a learned potential's proposal. Each element's binding energies are tied to one measured line, so the functionals' agreement on their size shows little, and it's their changes between members that test them. The runs have a frozen core, and on our test molecules r²SCAN's 2p shifts of Al, Si, P and S were on average 6 to 7% larger than all-electron PySCF's, by up to 0.6 eV, and some metals' were off by as large a share or more. A small shift whose initial- and final-state parts nearly cancel can be off by a larger one. A member with unlike atoms of an element gives the sort that its note names. Unless the quantity names an element, that atom can be of another element from one member to the next, as the one that binds comes first. Outside metals each face has its own zero, its vacuum level, so a change of binding energy between faces includes that of their potentials, and spectra wouldn't show it as it stands. Members can differ in their site and coverage, and their own records have the known errors."], "members": [{"member": "hydroxylated α-Al₂O₃(0001), with 15.3 bridging OH per nm²", "note": "1s of C in InEt3, bonded to 2 H, C and In; its sort is unchecked against measurements", "r²SCAN": 287.9, "HSE06": 287.94, "PBEsol": 288.04}, {"member": "α-cristobalite SiO₂(101) with 4.9 single silanols per nm²", "note": "1s of C in InEt3, bonded to 2 H, C and In; its sort is unchecked against measurements", "r²SCAN": 288.71, "HSE06": 288.76, "PBEsol": 288.83}], "agreement": {"margin": 0.1, "all methods": {"on_each_member's_sign": {"agree": 2, "disagree": 0}, "on_each_pair's_order": {"agree": 1, "disagree": 0}}, "HSE06 against r²SCAN": {"on_each_member's_sign": {"agree": 2, "disagree": 0}, "on_each_pair's_order": {"agree": 1, "disagree": 0}, "mean_difference": 0.045, "mean_absolute_difference_as_percent_of_the_mean_size": 0.0, "mean_absolute_difference_in_changes_between_members_as_percent_of_their_mean_size": 1.2}, "PBEsol against r²SCAN": {"on_each_member's_sign": {"agree": 2, "disagree": 0}, "on_each_pair's_order": {"agree": 1, "disagree": 0}, "mean_difference": 0.13, "mean_absolute_difference_as_percent_of_the_mean_size": 0.0, "mean_absolute_difference_in_changes_between_members_as_percent_of_their_mean_size": 2.5}}}, {"quantity": "shift from free InEt3's C bonded to 2 H, C and In, in eV", "methods_and_checks": ["Plane-wave PAW DFT in VASP 6.6.1, as the difference of total energies with and without a core hole, corrected on a surface for the hole's periodic images. Each functional takes the same structure, which r²SCAN+rVV10 in our DFT code relaxed, mostly from a learned potential's proposal. Each element's binding energies are tied to one measured line, so the functionals' agreement on their size shows little, and it's their changes between members that test them. The runs have a frozen core, and on our test molecules r²SCAN's 2p shifts of Al, Si, P and S were on average 6 to 7% larger than all-electron PySCF's, by up to 0.6 eV, and some metals' were off by as large a share or more. A small shift whose initial- and final-state parts nearly cancel can be off by a larger one. A member with unlike atoms of an element gives the sort that its note names. Unless the quantity names an element, that atom can be of another element from one member to the next, as the one that binds comes first. Outside metals each face has its own zero, its vacuum level, so a change of binding energy between faces includes that of their potentials, and spectra wouldn't show it as it stands. Members can differ in their site and coverage, and their own records have the known errors."], "members": [{"member": "hydroxylated α-Al₂O₃(0001), with 15.3 bridging OH per nm²", "note": "1s of C in InEt3, bonded to 2 H, C and In; counted from free InEt3's C bonded to 2 H, C and In; its sort is unchecked against measurements", "r²SCAN": -1.36, "HSE06": -1.37, "PBEsol": -1.37}, {"member": "α-cristobalite SiO₂(101) with 4.9 single silanols per nm²", "note": "1s of C in InEt3, bonded to 2 H, C and In; counted from free InEt3's C bonded to 2 H, C and In; its sort is unchecked against measurements", "r²SCAN": -0.55, "HSE06": -0.55, "PBEsol": -0.58}], "agreement": {"margin": 0.1, "all methods": {"on_each_member's_sign": {"agree": 2, "disagree": 0}, "on_each_pair's_order": {"agree": 1, "disagree": 0}}, "HSE06 against r²SCAN": {"on_each_member's_sign": {"agree": 2, "disagree": 0}, "on_each_pair's_order": {"agree": 1, "disagree": 0}, "mean_difference": -0.005, "mean_absolute_difference_as_percent_of_the_mean_size": 0.5, "mean_absolute_difference_in_changes_between_members_as_percent_of_their_mean_size": 1.2}, "PBEsol against r²SCAN": {"on_each_member's_sign": {"agree": 2, "disagree": 0}, "on_each_pair's_order": {"agree": 1, "disagree": 0}, "mean_difference": -0.02, "mean_absolute_difference_as_percent_of_the_mean_size": 2.1, "mean_absolute_difference_in_changes_between_members_as_percent_of_their_mean_size": 2.5}}}, {"quantity": "shift from free InEt3's C bonded to 3 H and C, in eV", "methods_and_checks": ["Plane-wave PAW DFT in VASP 6.6.1, as the difference of total energies with and without a core hole, corrected on a surface for the hole's periodic images. Each functional takes the same structure, which r²SCAN+rVV10 in our DFT code relaxed, mostly from a learned potential's proposal. Each element's binding energies are tied to one measured line, so the functionals' agreement on their size shows little, and it's their changes between members that test them. The runs have a frozen core, and on our test molecules r²SCAN's 2p shifts of Al, Si, P and S were on average 6 to 7% larger than all-electron PySCF's, by up to 0.6 eV, and some metals' were off by as large a share or more. A small shift whose initial- and final-state parts nearly cancel can be off by a larger one. A member with unlike atoms of an element gives the sort that its note names. Unless the quantity names an element, that atom can be of another element from one member to the next, as the one that binds comes first. Outside metals each face has its own zero, its vacuum level, so a change of binding energy between faces includes that of their potentials, and spectra wouldn't show it as it stands. Members can differ in their site and coverage, and their own records have the known errors."], "members": [{"member": "hydroxylated α-Al₂O₃(0001), with 15.3 bridging OH per nm²", "note": "1s of C in InEt3, bonded to 3 H and C; counted from free InEt3's C bonded to 3 H and C; its sort is unchecked against measurements", "r²SCAN": -1.35, "HSE06": -1.36, "PBEsol": -1.36}, {"member": "α-cristobalite SiO₂(101) with 4.9 single silanols per nm²", "note": "1s of C in InEt3, bonded to 3 H and C; the mean of 2 at -0.89 and 1 at -0.28 in r²SCAN; counted from free InEt3's C bonded to 3 H and C; its sort is unchecked against measurements", "r²SCAN": -0.69, "HSE06": -0.69, "PBEsol": -0.73}], "agreement": {"margin": 0.1, "all methods": {"on_each_member's_sign": {"agree": 2, "disagree": 0}, "on_each_pair's_order": {"agree": 1, "disagree": 0}}, "HSE06 against r²SCAN": {"on_each_member's_sign": {"agree": 2, "disagree": 0}, "on_each_pair's_order": {"agree": 1, "disagree": 0}, "mean_difference": -0.005, "mean_absolute_difference_as_percent_of_the_mean_size": 0.5, "mean_absolute_difference_in_changes_between_members_as_percent_of_their_mean_size": 1.5}, "PBEsol against r²SCAN": {"on_each_member's_sign": {"agree": 2, "disagree": 0}, "on_each_pair's_order": {"agree": 1, "disagree": 0}, "mean_difference": -0.025, "mean_absolute_difference_as_percent_of_the_mean_size": 2.5, "mean_absolute_difference_in_changes_between_members_as_percent_of_their_mean_size": 4.5}}}, {"quantity": "shift from the substrate's own line, of a surface atom that the species has changed, in eV", "methods_and_checks": ["Plane-wave PAW DFT in VASP 6.6.1, as the difference of total energies with and without a core hole, corrected on a surface for the hole's periodic images. Each functional takes the same structure, which r²SCAN+rVV10 in our DFT code relaxed, mostly from a learned potential's proposal. Each element's binding energies are tied to one measured line, so the functionals' agreement on their size shows little, and it's their changes between members that test them. The runs have a frozen core, and on our test molecules r²SCAN's 2p shifts of Al, Si, P and S were on average 6 to 7% larger than all-electron PySCF's, by up to 0.6 eV, and some metals' were off by as large a share or more. A small shift whose initial- and final-state parts nearly cancel can be off by a larger one. A member with unlike atoms of an element gives the sort that its note names. Unless the quantity names an element, that atom can be of another element from one member to the next, as the one that binds comes first. Outside metals each face has its own zero, its vacuum level, so a change of binding energy between faces includes that of their potentials, and spectra wouldn't show it as it stands. Members can differ in their site and coverage, and their own records have the known errors."], "members": [{"member": "hydroxylated α-Al₂O₃(0001), with 15.3 bridging OH per nm²", "note": "1s of surface O bonded to H and 2 Al, and to In of the species; its sort is unchecked against measurements", "r²SCAN": 1.56, "HSE06": 1.59, "PBEsol": 1.44}, {"member": "α-cristobalite SiO₂(101) with 4.9 single silanols per nm²", "note": "1s of surface O bonded to H and Si, and to In of the species; its sort is unchecked against measurements", "r²SCAN": 0.67, "HSE06": 0.67, "PBEsol": 0.61}], "agreement": {"margin": 0.1, "all methods": {"on_each_member's_sign": {"agree": 2, "disagree": 0}, "on_each_pair's_order": {"agree": 1, "disagree": 0}}, "HSE06 against r²SCAN": {"on_each_member's_sign": {"agree": 2, "disagree": 0}, "on_each_pair's_order": {"agree": 1, "disagree": 0}, "mean_difference": 0.015, "mean_absolute_difference_as_percent_of_the_mean_size": 1.3, "mean_absolute_difference_in_changes_between_members_as_percent_of_their_mean_size": 3.4}, "PBEsol against r²SCAN": {"on_each_member's_sign": {"agree": 2, "disagree": 0}, "on_each_pair's_order": {"agree": 1, "disagree": 0}, "mean_difference": -0.09, "mean_absolute_difference_as_percent_of_the_mean_size": 8.1, "mean_absolute_difference_in_changes_between_members_as_percent_of_their_mean_size": 6.7}}}]}